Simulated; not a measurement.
{"formula": "Zr2VCo3", "space_group": "P6_3/mmc", "property": "relaxed structure and formation energy", "method": {"name": "r²SCAN", "program": "dft", "known_error": "On magnetic metals in our tests, it missed measured formation enthalpies by 0.08 eV per atom and volumes by 2% on average. Its competing phases and elements may have used any of our builds. Put on one zero, their energies agreed within 0.13 meV per atom in nine of ten, but about one magnetic run in fifty ended in another state."}, "notes": ["A learned potential took the relaxation's first steps, and DFT finished it. No distortion of lower symmetry was looked for, except any that an order of spins or orbitals brings, so the crystal may be unstable against one.", "The hull is built from a list of measured and predicted phases of these elements, in the same method. Most of those were relaxed by a learned potential and then loosely by DFT, which in a few left the potential's cell as it was.", "In our tests the cohesive energies of 22 transition metals missed by 0.4 eV per atom on average, and a compound carries its elements' errors in proportion.", "The states at the Fermi level are averaged over about 0.1 eV.", "The formation energy is relative to ω-Zr (lower in r²SCAN than its usual form), bcc V and ferromagnetic fcc Co (lower in r²SCAN than its usual form).", "r²SCAN puts the magnetic metals Cr, Fe and Co too low in energy beside many of their compounds, so one that has been made can seem unstable, most of all where that element is among its competing phases. In our tests, the formation energies of CoSb, Co₂P, Zr₂Co, HfCo₂, FeGe, FeSi and Cr₃Si lay about 0.1 to 0.2 eV per atom above measured ones, but those of Pt's alloys with Cr or Fe (CrPt₃, FePt, FePt₃ and Fe₃Pt) lay about as far below."], "caution": "Some of these results are doubtful; see the notes after them.", "values": {"formation_energy_eV_per_atom": -0.202, "energy_above_hull_meV_per_atom": 62, "cohesive_energy_eV_per_atom": 5.24, "band_gap_eV": 0.0, "states_at_fermi_level_per_eV_per_atom": 1.07, "unenhanced_sommerfeld_coefficient_mJ_per_K2_per_mol_of_atoms": 2.53, "density_g_per_cm3": 8.0, "volume_Å3_per_atom": 14.18, "magnetic_order": "antiferromagnetic", "kind_of_order_is_decided_in_this_method": false, "net_moment_μB_per_formula_unit": 0.0, "dimensions_of_bonding": 3, "is_polar": false, "nearest_neighbours_Å": {"V–Co": 2.42, "Zr–Co": 2.76}, "neighbours": {"Zr": "9 Co (3 at 2.76 and 6 at 2.92 Å), 4 Zr (1 at 2.90 and 3 at 3.07 Å) and 3 V at 2.97 Å", "V": "6 Co at 2.42 Å and 6 Zr at 2.97 Å [icosahedron]", "Co": "2 V at 2.42 Å, 4 Co (2 at 2.50 and 2 at 2.58 Å) and 6 Zr (2 at 2.76 and 4 at 2.92 Å) [icosahedron]"}, "shortest_distances_of_other_pairs_Å": {"V–V": 3.81}, "lowest_mixture_of_other_formulas": [{"formula": "ZrCo", "space_group": "Pm-3m", "share_of_atoms": 0.667, "formation_energy_eV_per_atom": -0.318, "structure_is_from": "the Materials Project"}, {"formula": "VCo", "space_group": "Pm-3m", "share_of_atoms": 0.333, "formation_energy_eV_per_atom": -0.155, "structure_is_from": "the Materials Project"}], "energy_above_that_mixture_meV_per_atom": 62}, "structure": {"cell": {"a": 5.079, "c": 7.618}, "sites": [["Zr", "4f", "1/3", "2/3", 0.0595], ["V", "2a", 0, 0, 0], ["Co", "6h", 0.8306, 0.6612, 0.25]], "relaxed_in": "r²SCAN", "before_relaxation": {"source": "a calculated one from the Alexandria database", "space_group": "P6_3/mmc", "cell": {"a": 5.08, "c": 7.742}, "sites": [["Zr", "4f", "1/3", "2/3", 0.0592], ["V", "2a", 0, 0, 0], ["Co", "6h", 0.8305, 0.661, 0.25]]}}, "notes_on_the_results": {"notes": ["Another structure of this formula, one from the Materials Project in space group R-3m, lies 10 meV per atom below the crystal. That structure has a formation energy of −0.211 eV per atom and 14.1 Å³ per atom, and is listed with 6 atoms in its primitive cell. On its own mesh of k-points, that structure's gap is zero in r²SCAN.", "The magnetic order is undecided, since the lowest states are too close to rank with confidence. DFT often gives a metal weak moments that the real one lacks, so this one's may not be real."]}, "run_times": {"relaxation_and_ground_state": ["The learned potential PET-OMat, first guess at the structure, which DFT may not use (12 atoms): 8 s on 4 vCPUs (Intel Xeon).", "r²SCAN single point, 13 runs (12 atoms): from 6 s (245 k-points, light settings) to 2.0 min (245 k-points, spin-polarised, light settings) on 4 vCPUs (AMD EPYC), summing to 7.9 min.", "r²SCAN single point, 6 runs (spin-polarised): from 22 s (12 atoms, 700 k-points) to 67 s (24 atoms, 350 k-points) on 16 vCPUs (AMD EPYC), summing to 3.9 min.", "r²SCAN relaxation, 7 runs: from 9 s (12 atoms, 320 k-points, 6 steps) to 78 s (24 atoms, 120 k-points, spin-polarised, 5 steps) on 16 vCPUs (AMD EPYC), summing to 3.2 min.", "r²SCAN single point with band energies (24 atoms, 350 k-points, bands at 145 k-points, spin-polarised): 2.0 min on 16 vCPUs (AMD EPYC).", "Together these used 3.0 vCPU-hours."]}}